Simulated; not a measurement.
{"formula": "Ba2ZnN2", "space_group": "I4/mmm", "property": "point defect", "of": {"defect": "Ba on Zn's site"}, "method": {"name": "DD-RSH-CAM supercell at one k-point, with the atoms held where r²SCAN left them after a search in PBEsol, and corrected for its size", "program": "VASP 6.6.1, with our DFT code for the band gap and the permittivities, and pydefect 0.10.1 for the correction"}, "notes": ["Charges from +2 to −2 were calculated, in a supercell of 60 atoms whose images lie 11.8 Å apart. There, at one mean-value k-point, away from Γ, VASP relaxed twelve defect structures with PBEsol, and then, with r²SCAN, the best at each charge that the defect held. A relaxation stops, often at its first step in the second functional, once it is predicted to gain under 4 meV more in the first or 8 meV in the second, and that gain is counted. One that runs out of steps may have up to 50 meV left. The size correction (after Kumagai and Oba) uses a static permittivity of 23 to 32 by axis.", "An electron that might trap itself beside it wasn't sought. This Ba has no valence electron left to give once the defect's charge is 0, so at +2 the further holes are on the host's atoms. Only the nearest neighbours are listed, so longer bonds may be left out."], "caution": "Some of these results are doubtful; see the notes after them.", "structure": {"cell": {"a": 4.175, "c": 12.904}, "sites": [["Ba", "4e", 0, 0, 0.3444], ["Zn", "2a", 0, 0, 0], ["N", "4e", 0, 0, 0.1409]], "relaxed_in": "r²SCAN", "starting_structure": "a measured one from the Crystallography Open Database"}, "values": {"host_band_gap_eV": 1.66, "stable_charges": [2, 1, 0], "transition_levels": [{"charges": "+2/+1", "above_valence_band_eV": 0.06, "below_conduction_band_eV": 1.6}, {"charges": "+1/0", "above_valence_band_eV": 0.82, "below_conduction_band_eV": 0.85}]}, "ground_state": {"method": "r²SCAN", "program": "our DFT code", "energy_above_hull_meV_per_atom": 0, "magnetic_order": "none"}, "notes_on_the_results": {"notes": ["VASP then ran DD-RSH-CAM on five of the defect's structures and on the perfect cell, with the atoms held. Those are the states that were stable in r²SCAN or might become so, and the hybrid hasn't tested any other charge. The valence-band top is the perfect cell's highest level, moved by r²SCAN's step from its k-point to the true top, and the gap of 1.7 eV is DD-RSH-CAM's by our DFT code. DD-RSH-CAM's share of exact exchange falls from 100% at short range to 16% at long range, which is the inverse of the crystal's electronic permittivity, and is half way between at 0.4 Å.", "As the Fermi level rises through the gap, the defect's charge goes from +2 to +1, then 0. (+2/+1) lies 0.06 eV above the valence-band top and 1.60 eV below the conduction-band bottom. (+1/0) lies 0.82 eV above the valence-band top and 0.85 eV below the conduction-band bottom. No negative state was found to be stable in the gap (though the crossing (0/−1) lies only 0.07 eV inside the conduction band).", "Counting from the valence-band top, the study from r²SCAN's energies, in HSE06's gap of 1.3 eV, has (+1/0) at 0.55 eV. That puts (+1/0) 0.73 eV below HSE06's conduction-band bottom.", "At a charge of 0, it has 2 N at 2.39 Å, where Zn had 2 N at 1.82 Å, and lies 0.8 Å off the site. At a charge of +1, with one unpaired electron and 83% of the atoms' spin on two N, it has 2 N at 2.33 Å, where Zn had 2 N at 1.82 Å, and lies 0.8 Å off the site. At a charge of +2, it has 2 N at 2.11 Å, where Zn had 2 N at 1.82 Å.", "At a charge of +2, DD-RSH-CAM leaves a force of 0.9 eV/Å, net of any in the perfect cell, on an atom, so that state might gain up to some tenths of an eV by relaxing.", "That near the valence-band top, and at so high a charge, (+2/+1) may not lie in the gap at all, given the error of the correction for the cell's size.", "The remaining notes are on the crystal's structure and ground state.", "At its size, the gap in r²SCAN is typically 20 to 40% too narrow, by our tests, and can be under half the real one."], "on_the_method": {"known_error": "This sort of defect wasn't checked systematically, but donors' levels deeper than 0.1 eV were 0.4 eV from measured ones on average, and anion vacancies' 0.2 eV."}}, "run_times": {"this_property": ["Our DFT code, r²SCAN DFPT permittivity and Born charges with their ground state (5 atoms, 400 k-points, further k-points of its own for the field's response): 16 s on 16 vCPUs (AMD EPYC).", "Our DFT code, RPA@r²SCAN dielectric matrix at one q-point with its ground state (5 atoms, 9 k-points, 1,010 empty bands, 150 eV screening cutoff): 12 s on 16 vCPUs (AMD EPYC).", "Our DFT code, DD-RSH-CAM single point (5 atoms, 147 k-points): 23 s on 16 vCPUs (AMD EPYC).", "Our DFT code, DD-RSH-CAM's screened stand-in single point with band energies (5 atoms, 147 k-points, bands at 1 k-point): 32 s on 16 vCPUs (AMD EPYC).", "Our DFT code, r²SCAN single point (5 atoms, 100 k-points): 3 s on 4 vCPUs (Intel Xeon 6975P-C).", "Our DFT code, HSE06 single point with band energies (5 atoms, 147 k-points, bands at 1 k-point): 31 s on 16 vCPUs (AMD EPYC).", "Our DFT code, r²SCAN single point with band energies (5 atoms, 147 k-points, bands at 4 k-points): 6 s on 4 vCPUs (AMD EPYC).", "Our DFT code, r²SCAN DFPT Γ-point phonons, permittivity and Born charges with their ground state (5 atoms, 400 k-points, further k-points of its own for the field's response): 21 s on 16 vCPUs (AMD EPYC).", "pydefect, finite-size charge corrections, 19 runs: 2 to 7 s each on 4 vCPUs (AMD EPYC), summing to 63 s.", "Its runs, timed or not, include those on the perfect crystal, and the semilocal search for the defect's structures."]}}